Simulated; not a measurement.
{"formula": "C17H14O5S", "space_group": "P-1", "property": "refractive index and optical absorption", "method": {"name": "r²SCAN+rVV10 by independent particles, moved to HSE06's gap, without excitons, local fields, phonons or spin–orbit coupling", "program": "dft", "known_error": "In our tests on three crystals of molecules or rare-gas atoms the refractive index was 6 to 9% too high, partly because their relaxed cells are denser than the measured ones."}, "notes": ["Local fields, which are strong in a molecule or a molecular ion, would lower the index most along its bonds, and can halve the birefringence, though they hardly changed a carbonate's.", "The onsets rest on HSE06's gap, which is too narrow in such crystals, and leave out excitons, which lower a real edge and so take back much of that error, or reverse it. In our two tests, that gap lay 0.3 and 0.4 eV above the measured edge of absorption.", "Coordinates of k are in the reciprocal axes of the conventional cell.", "The remaining notes are on the crystal's structure and ground state.", "In a crystal of molecules, the gap in r²SCAN+rVV10 was typically 35 to 45% narrower than by G₀W₀ in our tests."], "values": {"refractive_index_at_long_wavelengths": 1.78, "electronic_permittivity": 3.17, "refractive_index_at_589_nm": 1.84, "refractive_index_at_589_nm_by_polarisation": {"at 34° from a": 1.59, "along c": 1.85, "at 48° from b": 2.06}, "birefringence_at_long_wavelengths": 0.385, "birefringence_at_589_nm": 0.461, "abbe_number": 16, "onset_of_direct_absorption_at_1_per_μm_eV": 3.83, "onset_above_band_gap_eV": 0.12, "onset_of_direct_absorption_at_10_per_μm_eV": 3.83, "direct_absorption_at_589_nm_per_μm": 0, "efficiency_of_an_ideal_solar_cell_0.5_μm_thick_by_direct_absorption_percent": 0.2}, "structure": {"cell": {"a": 7.301, "b": 8.019, "c": 13.102, "alpha": 88.87, "beta": 86.56, "gamma": 75.82}, "sites": [["C", "2i", 0.0183, 0.22, 0.3414], ["C", "2i", 0.0116, 0.2803, 0.6291], ["C", "2i", 0.0445, 0.7173, 0.5529], ["C", "2i", 0.0644, 0.2073, 0.5321], ["C", "2i", 0.1166, 0.2223, 0.7135], ["C", "2i", 0.1347, 0.7916, 0.9753], ["C", "2i", 0.1986, 0.5851, 0.5341], ["C", "2i", 0.2231, 0.0674, 0.5225], ["C", "2i", 0.2545, 0.5147, 0.434], ["C", "2i", 0.2521, 0.469, 0.9914], ["C", "2i", 0.2489, 0.6212, 0.9366], ["C", "2i", 0.2744, 0.0868, 0.6992], ["C", "2i", 0.328, 0.0056, 0.6055], ["C", "2i", 0.3513, 0.3107, 0.9529], ["C", "2i", 0.353, 0.6114, 0.8429], ["C", "2i", 0.4477, 0.3053, 0.8575], ["C", "2i", 0.4508, 0.4545, 0.8022], ["H", "2i", 0.0263, 0.0829, 0.3345], ["H", "2i", 0.0012, 0.8294, 0.937], ["H", "2i", 0.0771, 0.7088, 0.7139], ["H", "2i", 0.0762, 0.2829, 0.7873], ["H", "2i", 0.1006, 0.7886, 0.0574], ["H", "2i", 0.1609, 0.2363, 0.3222], ["H", "2i", 0.1766, 0.4746, 0.0656], ["H", "2i", 0.21, 0.892, 0.9597], ["H", "2i", 0.2638, 0.0065, 0.4488], ["H", "2i", 0.2869, 0.5246, 0.5946], ["H", "2i", 0.3542, 0.1938, 0.9963], ["H", "2i", 0.3583, 0.7284, 0.8011], ["H", "2i", 0.4482, 0.8953, 0.5989], ["H", "2i", 0.4709, 0.551, 0.2708], ["O", "2i", 0.1418, 0.5862, 0.355], ["O", "2i", 0.3416, 0.0095, 0.1231], ["O", "2i", 0.3502, 0.8662, 0.2935], ["O", "2i", 0.3886, 0.3959, 0.4111], ["O", "2i", 0.3811, 0.0243, 0.783], ["S", "2i", 0.4412, 0.8934, 0.1969]], "relaxed_in": "r²SCAN+rVV10", "starting_structure": "a measured one from the Crystallography Open Database"}, "ground_state": {"method": "r²SCAN+rVV10", "program": "dft", "energy_above_hull_meV_per_atom": 222, "magnetic_order": "none"}, "notes_on_the_results": {"notes": ["Every transition is moved up by 0.70 eV, which makes the least direct gap 3.83 eV, as in HSE06. The band gap in HSE06 is 3.71 eV, and without phonons nothing is absorbed between the two.", "The transition across r²SCAN+rVV10's least direct gap, at a point near k = (0.05, 0.23, 0.08), is allowed: its Kane energy 2|p|²/m is 1.37 eV, as a mean over polarisations.", "Some polarisation reaches 1 per μm at 3.83 eV, and at 4.34 eV all of them do, a spread of 0.51 eV. The first polarisation lies at 50° from a and the last at 44° from b, 84° apart.", "Up to 11 eV, the mean ε₂, smoothed by 0.1 eV, has peaks of 2.4 at 4.0 eV, 2.4 at 4.4 eV, 5.3 at 5.9 eV and 0.69 at 7.5 eV."]}, "run_times": {"this_property": ["HSE06 single point with band energies (74 atoms, 8 k-points, bands at 5 k-points): 20 s on 32 vCPUs (AMD EPYC).", "r²SCAN+rVV10 single point with independent-particle optics (74 atoms, 32 k-points, 8-point k-mesh for the optics, 297 bands, k·p interpolation between the k-points): 63 s on 16 vCPUs (Intel Xeon).", "r²SCAN+rVV10 single point with independent-particle optics (74 atoms, 32 k-points, 1 k-point for the optics, 104 empty bands): 42 s on 16 vCPUs (AMD EPYC).", "Together these used 39 vCPU-minutes."]}}